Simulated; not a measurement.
{"formula": "Ag3OF", "space_group": "P2_1/c", "property": "band gap", "method": {"name": "HSE06, without phonons or spin–orbit coupling, but for the values that name the coupling", "program": "dft", "known_error": "In our tests on 80 compounds of Cu or Ag, HSE06 missed the measured gap by 0.35 eV on average, and was usually too narrow."}, "notes": ["HSE06's band edges were sought on its k-mesh, at points where the ground state's bands lie at or near their edges, and where its own levels pointed to a narrower gap. So a place that symmetry doesn't fix is usually taken from those bands, and is only rough.", "Coordinates of k are in the reciprocal axes of the conventional cell."], "values": {"band_gap_eV": 0.93, "gap_type": "indirect", "valence_top_at": "near k = (0.43, 0, −0.56)", "conduction_bottom_at": "Γ", "least_direct_gap_eV": 1.12, "least_direct_gap_at": "Γ", "band_gap_with_spin_orbit_eV": 0.94}, "structure": {"cell": {"a": 5.654, "b": 5.615, "c": 10.203, "beta": 112.08}, "sites": [["Ag", "4e", 0.041, 0.0086, 0.2608], ["Ag", "4e", 0.2001, 0.1555, 0.0107], ["Ag", "4e", 0.3229, 0.6722, 0.1404], ["O", "4e", 0.2563, 0.2117, 0.7279], ["F", "4e", 0.3824, 0.7513, 0.9375]], "relaxed_in": "r²SCAN", "starting_structure": "a calculated one from the Alexandria database"}, "ground_state": {"method": "r²SCAN", "program": "dft", "energy_above_hull_meV_per_atom": 64, "band_gap_eV": 0.3, "magnetic_order": "none"}, "notes_on_the_results": {"notes": ["The gap with spin–orbit coupling is HSE06's, plus the 0.01 eV that the coupling adds to the gap in r²SCAN on this structure."]}, "run_times": {"this_property": ["HSE06 single point with band energies (20 atoms, 48 k-points, bands at 4 k-points): 36 s on 16 vCPUs (AMD EPYC).", "HSE06 single point (20 atoms, 48 k-points): 63 s on 16 vCPUs (Intel Xeon).", "r²SCAN+SOC single point with band energies (20 atoms, 48 k-points, with a search for the band edges over many further k-points): 50 s on 16 vCPUs (Intel Xeon).", "Together these used 40 vCPU-minutes.", "Of these, the runs added for a study of the band edges with spin–orbit coupling (methods run: r²SCAN+SOC) used 13 vCPU-minutes.", "A calculation may also rest on runs that weren't added for it."]}}